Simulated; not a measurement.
{"formula": "FeSb", "space_group": "Pmma", "property": "electric field gradients and quadrupole couplings", "method": {"name": "r²SCAN+rVV10", "program": "dft", "known_error": "In our tests on 74 crystals, none a known magnet or with a U, 83 quadrupole couplings lay typically 10% from the measured ones, but small ones can be far off, and in four salts with nearly degenerate d orbitals Fe's Mössbauer splittings were mostly 1.6 to 3 times too large."}, "notes": ["The gradients are for atoms at rest. Vzz is the tensor's principal value of largest size. A coupling is the size of eQVzz/h, for the isotope's tabulated quadrupole moment Q (Stone, IAEA, INDC(NDS)-0833, 2021). A site's number counts its element's sites in the structure's order.", "Spin–orbit coupling is left out, which can move the gradients at and beside Sb. In our tests it moved some heavy elements' by next to nothing, and Bi's in Bi₂Se₃ by over half.", "The gradients are those of the magnetic state, whose order, uneven filling of the orbitals or slight distortion can give a site a gradient or an asymmetry that the structure's symmetry forbids. Where it makes a site's atoms differ, the largest is given. An NQR line leaves out the hyperfine field of that order, which would split it.", "The remaining notes are on the crystal's structure and ground state.", "r²SCAN puts the magnetic metals Cr, Fe and Co too low in energy beside many of their compounds, so one that has been made can seem unstable, most of all where that element is among its competing phases.", "r²SCAN+rVV10 can give a metal moments that are too large, or that the real one lacks, and can choose the wrong order."], "caution": "Some of these results are doubtful; see the notes after them.", "values": {"sites": {"Fe1": {"Vzz_1e21_V_per_m2": 8.02, "asymmetry": 0.09}, "Fe2": {"Vzz_1e21_V_per_m2": -5.03, "asymmetry": 0.59}, "Sb1": {"Vzz_1e21_V_per_m2": 20.3, "asymmetry": 0.52, "Vzz_axis": "along a", "isotope": "121Sb", "quadrupole_coupling_size_MHz": 267, "highest_NQR_line_MHz": 76.5}, "Sb2": {"Vzz_1e21_V_per_m2": -27.1, "asymmetry": 0.23, "Vzz_axis": "along c (towards a neighbouring Fe)", "isotope": "121Sb", "quadrupole_coupling_size_MHz": 356, "highest_NQR_line_MHz": 106}}}, "structure": {"cell": {"a": 5.145, "b": 4.124, "c": 7.403}, "sites": [["Fe", "2a", 0, 0, 0], ["Fe", "2f", 0.25, 0.5, 0.0988], ["Sb", "2e", 0.25, 0, 0.3302], ["Sb", "2f", 0.25, 0.5, 0.7567]], "relaxed_in": "r²SCAN+rVV10", "starting_structure": "a calculated one from the Open Quantum Materials Database"}, "ground_state": {"method": "r²SCAN+rVV10", "program": "dft", "energy_above_hull_meV_per_atom": 95, "magnetic_order": "ferromagnetic", "kind_of_order_is_decided_in_this_method": false}, "notes_on_the_results": {"notes": ["By Löwdin's projections, Sb1's p orbital along the axis of Vzz holds 1.00 electrons, and the two across it 1.20 each on average; Sb2's p orbital along the axis of Vzz holds 1.28 electrons, and the two across it 1.07 each on average. These counts move charge from anions to cations, so they compare only between sites with like neighbours, and to about 0.03 electron. In our tests such counts followed large changes of a gradient, but not always those of about 10%.", "At Fe1 and Fe2, a coarser mesh of k-points may change the gradient by up to a quarter, or by 0.04 × 10²¹ V/m² where it is small.", "The remaining notes are on the crystal's structure and ground state.", "Another structure of this formula, one from the Materials Project in space group P6_3/mmc, lies 20 meV per atom below the crystal.", "The magnetic order is undecided, since the lowest states are too close to rank with confidence."]}, "run_times": {"this_property": ["r²SCAN+rVV10 single point with electric field gradients, 2 runs (8 atoms, spin-polarised): 26 s (1,188 k-points) and 2.5 min (2,464 k-points) on 16 vCPUs.", "r²SCAN+rVV10 single point (8 atoms, 600 k-points, spin-polarised): 20 s on 16 vCPUs (AMD EPYC).", "Together these used 51 vCPU-minutes."]}}